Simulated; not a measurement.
{"reaction": "[Mn(H₂O)₆]²⁺ + C₂H₃O₂⁻ ⇌ [Mn(C₂H₃O₂)(H₂O)₄]⁺ + 2 H₂O", "what": "Binding of C₂H₃O₂⁻, to give Mn(II) with 1 × acetate, at a net charge of +1", "ligand": {"name": "acetate", "as_a_neutral_molecule": "C₂H₄O₂", "SMILES_without_its_movable_protons,_and_with_its_donors_numbered": "[O-:1]C(C)=[O:2]"}, "about": "An equilibrium in water at 25 °C and infinite dilution, of the sort that decides what wet etches, cleans and polishes dissolve and keep in solution. A complex here has one central atom, and is given in its lowest form found, with whatever number of bound waters that has. Ions and ligands are crossed to fill series, so many of these species would really precipitate, polymerise or react further, or form too slowly to be seen, and none of that is considered.", "series": ["Binding of C₂H₃O₂⁻, to give M(II) with 1 × acetate, at a net charge of +1", "Binding of L, with a charge of −1, to give Mn(II) with 1 × L, at a net charge of +1", "Binding of C₂H₃O₂⁻, to give Mn(II) with n × acetate, at a net charge of +2 − n"], "method": {"solvent": "There are two models of the water, both inside a continuum. The fuller one gives each solute 12 explicit outer waters, beyond any that are bound to its centre. The other has no outer waters. The continuum has no hydrogen bonds, and hydrates small or highly charged ions too weakly, so without outer waters a reaction that neutralises charge is often too favourable by many powers of ten.", "structures": "The learned potential OrbMol-v2, with a cheap continuum and corrections from DFT, searched the number of bound waters, the donors, the protons' places, the shape and the conformation. The lowest forms were then relaxed in B3LYP-D4 by PySCF, in C-PCM water with SMD's radii, with def2-SVP on H to F, def2-TZVP on heavier atoms (less the main groups' f functions), and diffuse functions on N, chalcogens and halogens. They were ranked by their free energy in ωB97M-V, the main method, less 8 kJ/mol for each bound water, which is our estimate of its gain from outer waters. The lowest was given outer waters, as were any close second and any likely form with one or two more bound waters, which may last only among outer ones. The lowest of those was then taken, by that method and the potential's vibrations, or by DFT's own where those were in doubt. It's used in every method. The model with no outer waters uses the form from which that cluster was begun, which needn't be its own lowest. Except under its clusters, a species is described below as it is with no outer waters.", "outer_waters": "The learned potential searched about 250 arrangements of the outer waters on that form, and B3LYP-D4 relaxed the whole of the likeliest cluster in which the solute keeps its protons and ligands. Its vibrations are from one-sided differences of DFT's forces, less the potential's estimate of their anharmonic error. A solute X has the chemical potential of X(H₂O)₁₂, less that of (H₂O)₁₂ at a twelfth of the liquid's concentration. One minimum so stands for the liquid's many arrangements. Bound waters may come off as it relaxes, which leaves more than 12 outer ones, and those further ones are subtracted at water's own chemical potential. The solute's conformation isn't searched again among the waters, so it may keep an inner hydrogen bond that they would really open. A free ligand, or an ion with only water's ligands, usually has the mean of two or three independent searches. Any CCSD(T) value with outer waters is ωB97M-V's, plus what CCSD(T) changes in the reaction without them, in which each proton is for this counted as H₃O⁺ less H₂O. There is none if a species has another form among the waters.", "free_energies": "All methods share the terms for nuclear motion: a rigid rotor with B3LYP-D4's unscaled harmonic vibrations, from differences of its forces, with Grimme's free-rotor entropy for modes under about 100 cm⁻¹. Small imaginary wavenumbers, which waters' nearly free turns often give, count as real. The terms include the spin's multiplicity and the symmetry number, which for a complex and its clusters is that of its donors on the nearest ideal polyhedron, halved if it's chiral and its ligand isn't. A linear complex has the whole molecule's, if that is larger. Other forms, conformers and orbital degeneracy aren't counted. Solutes are at 1 mol/L, and water is the pure liquid.", "energies": "Final energies are single points by PySCF, in the def2-TZVPD basis with density fitting, in SMD's continuum of water at 25 °C, with SMD18's radii for Br and I and at least 2 Å for each metal. Elements past Kr have def2's scalar-relativistic core potentials, and there is no other relativity, no spin–orbit coupling and no counterpoise correction. The second continuum is C-PCM, with 1.2 times the van der Waals radii (1.32 Å for H, and at least 2.4 Å for metals) and no surface tensions. The values in a vacuum are on the same structures. There most ions with two or more negative charges don't bind their last electrons, which only the basis holds in. ωB97M-V was repeated in def2-QZVPPD, as a check of the basis. Psi4 repeated ωB97M-V as a second code, with PCMSolver's IEF-PCM on the same spheres, in the median of five tilings. It began from PySCF's orbitals in a small basis, and took from PySCF SMD's surface tensions and any core potentials' integrals. Open shells are unrestricted. Several fillings of the centre's open shell were tried where its levels lie close.", "water": "With outer waters, a water molecule's chemical potential is the step from (H₂O)₁₂ to (H₂O)₁₃, by the means of about 16 searches of each. Without them, it's that of one molecule in the continuum, at 55.34 mol/L.", "properties": "Charges, spins and Wiberg's bond orders are of ωB97M-V's orbitals in SMD, in intrinsic atomic orbitals that are built on the free atoms' Hartree–Fock orbitals. The frontier levels are that calculation's too, where the lowest empty one is often a diffuse state, and the dipole is about the centre of mass.", "tests": "Of 464 species that were searched again with twice the starts, 13 came out over 14 kJ/mol lower with outer waters, which is 2.5 powers of ten in a constant, and 13 as much higher. The largest fall was 25 kJ/mol. Of 925 searches of outer waters on ions that had several, 1 ended over 25 kJ/mol above their middle one, or the lower of two. Such a stray is left out, but wouldn't be noticed in a complex with a ligand, which nearly always has only one. In 189 reactions with no outer waters, ωB97M-V/def2-QZVPPD was 2.9 kJ/mol from the main method on average (4.2% of their free energies' mean size). In 189 reactions with no outer waters, ωB97M-V by Psi4 was 0.9 kJ/mol from the main method on average (1.3% of their free energies' mean size).", "runs": "The runs below include those on rival forms, whose warnings needn't apply to the forms that are used."}, "doubts": ["Some of these results are doubtful; see the notes after them."], "results": [{"model": "with 12 outer waters", "equation": "[Mn(H₂O)₆]²⁺ + C₂H₃O₂⁻ ⇌ [Mn(C₂H₃O₂)(H₂O)₄]⁺ + 2 H₂O", "known_error": "Against 553 binding constants that were measured, or follow from measured constants, ωB97M-V's values with 12 outer waters were 2.5 powers of ten off on average (50% of their mean size), with a mean error of +1.8. The other methods' average misses were: PBE0-D3(BJ) 3.3, r²SCAN-D4 2.9, CCSD(T) 2.5 (on 131). Between like-charged cases that differ only in the ion or the ligand, the 2741 changes were off by 67% of their measured mean size, and 92% of the 1754 of a power of ten or more had the right sign. Within one oxidation state, the 2708 changes were off by 67% of their measured mean size, and 92% of the 1736 of a power of ten or more had the right sign. The check of ωB97M-V, whose marks were 2 powers of ten, 50% and 85%, was missed. For the 270 with a ligand that we class, like this one, as binding by one donor, the mean error was +0.3, with a standard deviation of 1.9. For the 137 with this case's charges, the mean error was +1.3, with a standard deviation of 2.0. For the 22 with this ion, the mean error was +1.9, with a standard deviation of 3.3. For the 17 with this ligand, the mean error was +0.6, with a standard deviation of 1.3.", "scatter": "Independent searches of one solute's outer waters scatter by about 6 kJ/mol, which here is a standard deviation of about 1.4 in the value.", "log₁₀ K of binding": {"ωB97M-V": 0.7, "PBE0-D3(BJ)": 2.0, "r²SCAN-D4": 1.0}, "agreement": "The 3 methods agree in sign, and span 1.3. They share the structures and the model of the water, whose errors aren't in that spread."}, {"model": "with no outer waters", "equation": "[Mn(H₂O)₆]²⁺ + C₂H₃O₂⁻ ⇌ [Mn(C₂H₃O₂)(H₂O)₄]⁺ + 2 H₂O", "known_error": "Against 553 binding constants that were measured, or follow from measured constants, ωB97M-V's values with no outer waters were 9.3 powers of ten off on average (185% of their mean size), with a mean error of +9.3. The other methods' average misses were: PBE0-D3(BJ) 10.0, r²SCAN-D4 10.1, LC-ωPBE-D3(BJ) 10.4, CCSD(T) 9.1 (on 188). Between like-charged cases that differ only in the ion or the ligand, the 2741 changes were off by 121% of their measured mean size, and 93% of the 1754 of a power of ten or more had the right sign. Within one oxidation state, the 2708 changes were off by 120% of their measured mean size, and 93% of the 1736 of a power of ten or more had the right sign. The check of ωB97M-V, whose marks were 2 powers of ten, 50% and 85%, was missed. For the 270 with a ligand that we class, like this one, as binding by one donor, the mean error was +6.9, with a standard deviation of 5.1. For the 137 with this case's charges, the mean error was +7.7, with a standard deviation of 4.2. For the 22 with this ion, the mean error was +7.7, with a standard deviation of 5.3. For the 17 with this ligand, the mean error was +5.8, with a standard deviation of 2.4.", "log₁₀ K of binding": {"ωB97M-V": 6.7, "PBE0-D3(BJ)": 6.7, "r²SCAN-D4": 6.9, "LC-ωPBE-D3(BJ)": 7.1}, "agreement": "The 4 methods agree in sign, and span 0.4, or 6% of ωB97M-V's value. They share the structures and the model of the water, whose errors aren't in that spread.", "in_another_continuum": {"ωB97M-V in C-PCM": 10.9}, "repeats": {"ωB97M-V": 6.74, "ωB97M-V/def2-QZVPPD": 6.79, "ωB97M-V by Psi4": 6.68}}], "free_energy's_parts_kJ_per_mol": {"ωB97M-V energy in a vacuum": -799.6, "ωB97M-V SMD solvation": 774.3, "B3LYP-D4 nuclear motion, with spin and symmetry": -13.1, "total with no outer waters": -38.5, "ωB97M-V change to the model with outer waters": 34.7, "total with 12 outer waters": -3.7}, "species": [{"species": "[Mn(H₂O)₆]²⁺", "spin": "sextet", "spins_tried": ["sextet"], "ωB97M-V_⟨S²⟩": 8.752, "coordination_number": 6, "shape": "octahedral", "bonds_to_the_centre": [{"donor": "H₂O", "B3LYP-D4_lengths_Å": [2.21, 2.212, 2.213, 2.213, 2.215, 2.215], "ωB97M-V_bond_orders": [0.15, 0.15, 0.15, 0.15, 0.15, 0.15]}], "ωB97M-V_charges_e": {"Mn": 1.48, "H₂O, on average": 0.09}, "ωB97M-V_spin_on_the_centre": 4.81, "most_positive_proton": {"on": "O", "ωB97M-V_charge_e": 0.435, "B3LYP-D4_bond_length_Å": 0.971}, "ωB97M-V_levels_eV": {"highest filled": -10.016, "lowest empty": 0.285}, "ωB97M-V_dipole_D": 3.4, "ωB97M-V_SMD_solvation_energy_kJ_per_mol": -900.8, "B3LYP-D4_zero_point_energy_kJ_per_mol": 376.2, "symmetry_number": 24, "searched": {"relaxations by the learned potential": 264, "constitutions ranked by DFT": 10, "forms that DFT began to relax": 6}, "other_forms": [{"form": "[Mn(H₂O)₇]²⁺", "spin": "sextet", "shape": "capped trigonal prismatic", "donors": {"H₂O": 7}, "free_energy_above_it_with_no_outer_waters_kJ_per_mol": {"ωB97M-V": 15.7, "PBE0-D3(BJ)": 20.6, "r²SCAN-D4": 13.2, "LC-ωPBE-D3(BJ)": 22.6}}, {"form": "[Mn(H₂O)₅]²⁺", "spin": "sextet", "shape": "trigonal bipyramidal", "donors": {"H₂O": 5}, "free_energy_above_it_with_no_outer_waters_kJ_per_mol": {"ωB97M-V": 18.7, "PBE0-D3(BJ)": 15.2, "r²SCAN-D4": 19.7, "LC-ωPBE-D3(BJ)": 13.6}}], "forms_compared_with_outer_waters": {"about": "Each is from its own search, and as DFT left it. Their free energies are by ωB97M-V and the learned potential's vibrations, and are unsure by about 10 kJ/mol. ", "forms": [{"form": "[Mn(H₂O)₆]²⁺", "spin": "sextet", "shape": "octahedral", "donors": {"H₂O": 6}, "free_energy_kJ_per_mol": 0}, {"form": "[Mn(H₂O)₇]²⁺", "spin": "sextet", "shape": "capped trigonal prismatic", "donors": {"H₂O": 7}, "free_energy_kJ_per_mol": 14}]}, "its_clusters_with_outer_waters": [{"hydrogen_bonds_given_to_the_outer_waters": 12, "hydrogen_bonds_taken_from_them": 3, "ωB97M-V_charge_on_them_e": 0.6, "B3LYP-D4_bonds_to_the_centre_Å": {"H₂O": [2.188, 2.193, 2.224, 2.242, 2.256, 2.274]}, "ωB97M-V_chemical_potential_less_that_with_no_outer_waters_kJ_per_mol": -12.7}, {"hydrogen_bonds_given_to_the_outer_waters": 12, "hydrogen_bonds_taken_from_them": 4, "ωB97M-V_charge_on_them_e": 0.56, "B3LYP-D4_bonds_to_the_centre_Å": {"H₂O": [2.191, 2.219, 2.229, 2.239, 2.254, 2.256]}, "ωB97M-V_chemical_potential_less_that_with_no_outer_waters_kJ_per_mol": -19.8}]}, {"species": "C₂H₃O₂⁻", "spin": "singlet", "ωB97M-V_most_negative_donor's_charge_e": -0.8, "ωB97M-V_levels_eV": {"highest filled": -9.431, "lowest empty": 1.207}, "ωB97M-V_dipole_D": 5.56, "ωB97M-V_SMD_solvation_energy_kJ_per_mol": -301.2, "B3LYP-D4_zero_point_energy_kJ_per_mol": 126.5, "symmetry_number": 1, "searched": {"relaxations by the learned potential": 132, "constitutions ranked by DFT": 1, "forms that DFT began to relax": 1}, "its_clusters_with_outer_waters": [{"hydrogen_bonds_given_to_the_outer_waters": 0, "hydrogen_bonds_taken_from_them": 5, "ωB97M-V_charge_on_them_e": -0.38, "ωB97M-V_chemical_potential_less_that_with_no_outer_waters_kJ_per_mol": -10.3}, {"hydrogen_bonds_given_to_the_outer_waters": 0, "hydrogen_bonds_taken_from_them": 6, "ωB97M-V_charge_on_them_e": -0.39, "ωB97M-V_chemical_potential_less_that_with_no_outer_waters_kJ_per_mol": -15.6}, {"hydrogen_bonds_given_to_the_outer_waters": 0, "hydrogen_bonds_taken_from_them": 5, "ωB97M-V_charge_on_them_e": -0.39, "ωB97M-V_chemical_potential_less_that_with_no_outer_waters_kJ_per_mol": -14.6}]}, {"species": "[Mn(C₂H₃O₂)(H₂O)₄]⁺", "spin": "sextet", "spins_tried": ["sextet"], "ωB97M-V_⟨S²⟩": 8.752, "coordination_number": 6, "shape": "distorted octahedral", "opposite_each_other": ["H₂O and H₂O", "H₂O and carboxyl O of C₂H₃O₂", "H₂O and carboxyl O of C₂H₃O₂"], "bonds_to_the_centre": [{"donor": "carboxyl O of C₂H₃O₂", "B3LYP-D4_lengths_Å": [2.223, 2.265], "ωB97M-V_bond_orders": [0.16, 0.15]}, {"donor": "H₂O", "B3LYP-D4_lengths_Å": [2.196, 2.197, 2.22, 2.226], "ωB97M-V_bond_orders": [0.16, 0.15, 0.15, 0.15]}], "ωB97M-V_charges_e": {"Mn": 1.46, "C₂H₃O₂": -0.8, "H₂O, on average": 0.09}, "ωB97M-V_spin_on_the_centre": 4.81, "most_positive_proton": {"on": "O", "ωB97M-V_charge_e": 0.437, "B3LYP-D4_bond_length_Å": 0.971}, "ωB97M-V_levels_eV": {"highest filled": -9.389, "lowest empty": 0.424}, "ωB97M-V_dipole_D": 14.68, "ωB97M-V_SMD_solvation_energy_kJ_per_mol": -366.1, "B3LYP-D4_zero_point_energy_kJ_per_mol": 381.8, "symmetry_number": 2, "searched": {"relaxations by the learned potential": 528, "constitutions ranked by DFT": 39, "forms that DFT began to relax": 11}, "other_forms": [{"form": "[Mn(C₂H₃O₂)(H₂O)₅]⁺", "spin": "sextet", "shape": "octahedral", "donors": {"carboxyl O of C₂H₃O₂": 1, "H₂O": 5}, "free_energy_above_it_with_no_outer_waters_kJ_per_mol": {"ωB97M-V": 2.9, "PBE0-D3(BJ)": 2.6, "r²SCAN-D4": -0.6, "LC-ωPBE-D3(BJ)": 6.9}}, {"form": "[Mn(C₂H₃O₂)(H₂O)₃]⁺", "spin": "sextet", "shape": "trigonal bipyramidal", "donors": {"carboxyl O of C₂H₃O₂": 2, "H₂O": 3}, "free_energy_above_it_with_no_outer_waters_kJ_per_mol": {"ωB97M-V": 16.9, "PBE0-D3(BJ)": 12.5, "r²SCAN-D4": 17.3, "LC-ωPBE-D3(BJ)": 11.4}}], "B3LYP-D4_harmonic_wavenumbers_cm⁻¹": "43i 17 40 48 50 72 72 87 96 102 114 117 129 139 141 215 263 270 290 293 314 336 338 346 465 486 493 496 503 618 686 957 1016 1049 1346 1398 1423 1482 1523 1570 1573 1575 1575 3045 3128 3166 3751 3752 3754 3755 3824 3830 3830 3831", "B3LYP-D4_atoms_Å": "Mn 0.000 0.000 0.000; O 0.583 1.209 1.772; C 1.815 1.170 1.446; C 2.834 1.883 2.293; O 2.163 0.546 0.397; H 3.854 1.566 2.044; H 2.742 2.966 2.107; H 2.628 1.713 3.360; O -0.322 1.832 -1.223; O 0.142 -1.893 1.152; O -2.183 -0.157 0.182; O 0.415 -1.149 -1.826; H -0.651 2.614 -0.750; H -0.331 -1.333 -2.420; H -0.246 -1.893 2.042; H -2.743 0.295 -0.470; H -0.886 1.751 -2.009; H -0.190 -2.699 0.726; H -2.579 -1.034 0.312; H 1.125 -0.816 -2.399", "forms_compared_with_outer_waters": {"about": "Each is from its own search, and as DFT left it. Their free energies are by ωB97M-V and the learned potential's vibrations, and are unsure by about 10 kJ/mol. ", "forms": [{"form": "[Mn(C₂H₃O₂)(H₂O)₄]⁺", "spin": "sextet", "shape": "octahedral", "donors": {"carboxyl O of C₂H₃O₂": 2, "H₂O": 4}, "free_energy_kJ_per_mol": 0}, {"form": "[Mn(C₂H₃O₂)(H₂O)₅]⁺", "spin": "sextet", "shape": "octahedral", "donors": {"carboxyl O of C₂H₃O₂": 1, "H₂O": 5}, "free_energy_kJ_per_mol": 6}]}, "its_clusters_with_outer_waters": [{"hydrogen_bonds_given_to_the_outer_waters": 8, "hydrogen_bonds_taken_from_them": 6, "ωB97M-V_charge_on_them_e": 0.31, "B3LYP-D4_bonds_to_the_centre_Å": {"carboxyl O of C₂H₃O₂": [2.272, 2.328], "H₂O": [2.178, 2.194, 2.196, 2.235]}, "ωB97M-V_chemical_potential_less_that_with_no_outer_waters_kJ_per_mol": -13.1}], "the_first_cluster's_B3LYP-D4_atoms_Å": "Mn 0.000 0.000 0.000; O 0.689 0.740 2.096; C 1.878 0.896 1.666; C 2.975 1.290 2.614; O 2.123 0.679 0.440; H 3.863 1.643 2.076; H 2.616 2.056 3.315; H 3.248 0.400 3.206; O -0.469 2.042 -0.659; O 0.499 -2.059 0.712; O -2.111 -0.330 0.497; O 0.114 -0.645 -2.077; H -0.995 2.632 -0.061; H -0.509 -1.377 -2.307; H 0.335 -2.073 1.689; H -2.690 -0.230 -0.299; H -0.932 2.030 -1.528; H -0.088 -2.758 0.326; H -2.357 -1.201 0.910; H 1.014 -0.884 -2.436; O -1.526 2.572 -5.550; H -0.799 3.204 -5.670; H -1.422 1.944 -6.282; O 2.576 -1.139 -2.987; H 2.710 -2.039 -3.321; H 3.169 -1.066 -2.190; O -1.554 1.375 -3.072; H -0.861 0.683 -3.025; H -1.506 1.782 -3.969; O 0.179 -1.652 3.391; H 0.330 -0.712 3.151; H -0.741 -1.686 3.695; O -1.234 -3.854 -0.354; H -1.533 -3.440 -1.203; H -1.019 -4.778 -0.551; O -1.943 -2.397 -2.519; H -2.622 -1.698 -2.352; H -2.139 -2.764 -3.394; O 4.057 -0.882 -0.719; H 3.818 -1.731 -0.279; H 3.482 -0.226 -0.263; O 3.053 -3.133 0.546; H 2.130 -2.785 0.588; H 2.999 -3.917 -0.022; O -2.810 -2.707 1.569; H -2.286 -3.275 0.957; H -2.407 -2.836 2.441; O -1.840 3.604 1.099; H -2.000 2.882 1.757; H -2.720 3.870 0.793; O -2.006 1.393 2.712; H -2.225 0.793 1.965; H -1.038 1.290 2.780; O -3.415 -0.182 -1.884; H -2.888 0.479 -2.403; H -4.350 0.024 -2.035"}], "notes_on_the_results": {"doubts": ["[Mn(C₂H₃O₂)(H₂O)₄]⁺: In a cluster with outer waters: It has an imaginary wavenumber of 112i cm⁻¹, which was counted as real, so it may not be a minimum."]}, "run_times": ["a search by a learned potential (OrbMol-v2, with a cheap continuum), with single points by B3LYP-D4 in C-PCM water in PySCF, 4 runs (3 to 26 atoms): 18 to 535 s each on 8 vCPUs (AMD EPYC, Intel Xeon).", "relaxation of the likeliest forms by B3LYP-D4 in C-PCM water, in PySCF, 3 runs (19 to 23 atoms): 229 to 931 s each on 8 vCPUs (AMD EPYC).", "a search by a learned potential (OrbMol-v2, with a cheap continuum), with single points and forces by B3LYP-D4 in C-PCM water in PySCF, 3 runs (22 to 26 atoms): 303 to 569 s each on 8 vCPUs (AMD EPYC, Intel Xeon).", "relaxation of the likeliest forms by B3LYP-D4 in C-PCM water, in PySCF, 2 runs (3 to 7 atoms): 17 to 29 s each on 4 vCPUs (AMD EPYC).", "vibrations by B3LYP-D4 in C-PCM water, in PySCF, 2 runs (3 to 7 atoms): 5 to 31 s each on 4 vCPUs (AMD EPYC).", "def2-TZVPD single points in PySCF, in four functionals in SMD water, and in ωB97M-V also in C-PCM and a vacuum, 12 runs (3 to 26 atoms): 11 to 1,533 s each on 4 vCPUs (AMD EPYC, Intel Xeon).", "vibrations by B3LYP-D4 in C-PCM water, in PySCF, 6 runs (16 to 23 atoms): 174 to 571 s each on 16 vCPUs (AMD EPYC).", "a search of outer waters by a learned potential (OrbMol-v2, with a cheap continuum), 9 runs (43 to 59 atoms): 577 to 1,579 s each on 32 vCPUs (AMD EPYC, Intel Xeon).", "relaxation with outer waters by B3LYP-D4 in C-PCM water, in PySCF, 8 runs (43 to 58 atoms): 378 to 1,965 s each on 16 vCPUs (AMD EPYC, Intel Xeon).", "def2-TZVPD single points in PySCF, in three functionals in SMD water, 2 runs (55 atoms): 1,291 to 1,376 s each on 16 vCPUs (Intel Xeon).", "def2-TZVPD single points in PySCF, in three functionals in SMD water, 4 runs (56 to 59 atoms): 956 to 1,409 s each on 32 vCPUs (AMD EPYC, Intel Xeon).", "vibrations with outer waters by B3LYP-D4 in C-PCM water, in PySCF, 12 runs (43 to 56 atoms): 1,061 to 2,579 s each on 32 vCPUs (AMD EPYC, Intel Xeon).", "def2-TZVPD single points in PySCF, in three functionals in SMD water, 3 runs (43 atoms): 897 to 1,159 s each on 8 vCPUs (AMD EPYC).", "relaxation of the likeliest forms by B3LYP-D4 in C-PCM water, in PySCF (26 atoms): 458 s on 16 vCPUs (AMD EPYC).", "relaxation with outer waters by B3LYP-D4 in C-PCM water, in PySCF (59 atoms): 794 s on 32 vCPUs (AMD EPYC).", "ωB97M-V/def2-QZVPPD single point in SMD water, in PySCF, 2 runs (19 to 20 atoms): 242 to 253 s each on 8 vCPUs (AMD EPYC).", "ωB97M-V/def2-QZVPPD single point in SMD water, in PySCF, 2 runs (3 to 7 atoms): 8 to 29 s each on 4 vCPUs (AMD EPYC)."]}